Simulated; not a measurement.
{"material": "amorphous HfAl₂O₅", "defect": "N in place of O", "method": "These results are calculated by density functional theory, in the hybrid HSE06 unless a key names another functional. The film is modelled by 6 periodic cells, with no surface, which were chosen from 8 for a low energy and a wide gap. First the learned potential PET-MAD-S 1.6 quenched them from the melt at about 70 K/ps, with springs to keep hot anions from pairing. r²SCAN then aged each by keeping whichever of over 100 local disturbances lowered it, and r²SCAN+rVV10 relaxed it to zero stress. Plain r²SCAN then relaxed its atoms once more. Each site is a random O atom of a cell. The film only relaxes about the defect, and isn't melted or annealed with it, so an impurity that was there during growth may be bonded otherwise. Our plane-wave PAW DFT code relaxed each charge at fixed volume and spin, first in r²SCAN (500 eV) from distorted starts and from the neighbouring charges' structures, and then in HSE06 (450 eV) from the best of those, at the k-point (¼, ¼, ¼), with Γ too for the band edges. Spin–orbit coupling and zero-point motion are left out. Charged cells have Kumagai and Oba's correction, and vertical levels that of Gake et al., both in our own code, with the film's dielectric constants from perturbation theory in r²SCAN, at Γ in one to three of its cells.", "known_error": "In our tests, mostly on vacancies, H and main-group guests in oxides and nitrides, a site's thermodynamic level in HSE06 moved by 0.05 eV in VASP at the same structures (root mean square), by 0.2 in a cell four times as large, and by 0.2 with 60% more starts, which moved a mean of six sites by 0.1. Most hardly moved, and a few by 1 eV or more. Those starts moved HSE06's vertical levels by 0.4 eV, and formation energies in both HSE06 and r²SCAN by 0.2, apart from two sites in Si₃N₄. Where we compared them, HSE06's gaps of such cells lay from about 1.5 eV under measured ones (SiO₂ and AlN) to about 1 over (Nb₂O₅), so whether a level near an edge is in a real film's gap isn't settled.", "check_against_measurements": "In HSE06, eleven vertical levels in amorphous oxides were 0.9 eV from measured absorption, photoemission and detrapping energies (root mean square), which misses our bar of 0.6, though an absorption also has the attraction that these leave out. The error in a change was 1.2 eV, against 2.1 for predicting none. HSE06's thermodynamic levels in two silicate glasses failed against redox potentials in melts: under 80% of pairs were in order, and changes were worse than predicting none. A melt compensates each charge and these cells don't, and the errors follow the defect's charge, by about 1 eV for each unit.", "definitions": "A level is the Fermi level at which two relaxed charges are equal in energy, whatever barrier lies between them. A vertical level keeps the atoms of its first charge, and has no attraction between electron and hole. Each method's edges are its own highest filled and lowest empty levels of the same cell with nothing added. They can be tail states, and they and the film's own traps can lie on the miscoordinated atoms that a fast quench leaves. U is the level at which a charge gains an electron less that at which it loses one. It is given only at sites where every carrier is on or beside the defect, so its mean needn't be the difference of the mean levels. A carrier counts as spread if under about half of it lies in a sphere of 15 atoms' volume. So small a cell can't hold a shallow, hydrogen-like state. A state with no unpaired electron is spin-restricted. Each method has its own state of each charge, which is the lowest that it found, except that one with a spread carrier has to be 0.7 eV lower to count, and one with a carrier trapped elsewhere 0.5 eV. Charges that weren't tried can be lower, as the film itself can trap further carriers. A bond is any contact within 0.45 Å of the covalent radii's sum that no third atom bridges at over 80°. Formation energies have the Fermi level at the method's own valence edge, and exchange atoms with N₂ molecules and O₂ molecules. They leave out what the glass itself gained, where undoing the defect shows a gain.", "charges_tried": ["+1", "0", "−1"], "sites": 6, "levels": [{"charges": "+1/0", "above_valence_edge_in_hse06_ev": {"mean": 1.67, "standard_deviation": 0.4, "sites": 6}, "below_conduction_edge_in_hse06_ev": {"mean": 4.06, "standard_deviation": 0.46, "sites": 6}, "above_valence_edge_by_site_in_hse06_ev": [1.79, 1.72, 1.78, 1.39, 1.08, 2.26], "above_valence_edge_in_r2scan_ev": {"mean": 0.65, "standard_deviation": 0.4, "sites": 6}}, {"charges": "0/−1", "above_valence_edge_in_hse06_ev": {"mean": 2.13, "standard_deviation": 0.29, "sites": 6}, "below_conduction_edge_in_hse06_ev": {"mean": 3.6, "standard_deviation": 0.43, "sites": 6}, "above_valence_edge_by_site_in_hse06_ev": [1.73, 2.12, 2.03, 2.61, 2.27, 2.02], "above_valence_edge_in_r2scan_ev": {"mean": 1.34, "standard_deviation": 0.29, "sites": 6}}, {"charges": "+1/−1", "above_valence_edge_in_hse06_ev": {"mean": 1.9, "standard_deviation": 0.17, "sites": 6}, "below_conduction_edge_in_hse06_ev": {"mean": 3.83, "standard_deviation": 0.32, "sites": 6}, "above_valence_edge_by_site_in_hse06_ev": [1.76, 1.92, 1.91, 2.0, 1.67, 2.14], "above_valence_edge_in_r2scan_ev": {"mean": 0.99, "standard_deviation": 0.18, "sites": 6}}], "vertical_levels": [{"from_charge": "0", "to_charge": "+1", "above_valence_edge_in_hse06_ev": {"mean": -0.14, "standard_deviation": 0.1, "sites": 4}, "below_conduction_edge_in_hse06_ev": {"mean": 5.86, "standard_deviation": 0.3, "sites": 4}, "above_valence_edge_by_site_in_hse06_ev": [-0.13, -0.24, null, -0.17, null, 0.0], "notes_on_hse06": ["At 4 of the 6 sites it lies within the valence band.", "At 2 of the 6 sites there is no value, as a carrier lay away from the defect, the orbital nearest the gap wasn't the defect's, the changed state wasn't found on it, or a calculation failed. The mean leaves such sites out."]}, {"from_charge": "0", "to_charge": "−1", "above_valence_edge_in_hse06_ev": {"mean": 3.76, "standard_deviation": 0.29, "sites": 6}, "below_conduction_edge_in_hse06_ev": {"mean": 1.97, "standard_deviation": 0.36, "sites": 6}, "above_valence_edge_by_site_in_hse06_ev": [3.62, 3.64, 4.13, 4.08, 3.73, 3.37]}, {"from_charge": "−1", "to_charge": "0", "above_valence_edge_in_hse06_ev": {"mean": 0.58, "standard_deviation": 0.41, "sites": 6}, "below_conduction_edge_in_hse06_ev": {"mean": 5.15, "standard_deviation": 0.54, "sites": 6}, "above_valence_edge_by_site_in_hse06_ev": [0.15, 0.68, 0.04, 1.13, 0.78, 0.7]}], "u_by_charge_in_hse06_ev": {"0": {"mean": 0.46, "standard_deviation": 0.62, "sites": 6}}, "states_in_hse06": [{"charge": "+1", "sites_by_where_its_carriers_lie": {"on or beside the defect": 6}, "sites_where_it_is_the_lowest_of_the_charges_tried_somewhere_in_the_gap": 6, "sites_by_unpaired_electrons": {"0": 6}, "sites_with_a_new_bond_between_anions": {"N–O": 6}, "bonds_of_the_added_N": {"Al": {"mean_number": 1.5, "mean_length_angstrom": 1.92}, "Hf": {"mean_number": 1.5, "mean_length_angstrom": 2.19}, "O": {"mean_number": 1.0, "mean_length_angstrom": 1.52}}, "formation_energy_in_hse06_ev": {"mean": 3.8, "standard_deviation": 0.33, "sites": 6}, "formation_energy_in_r2scan_ev": {"mean": 4.75, "standard_deviation": 0.33, "sites": 6}}, {"charge": "0", "sites_by_where_its_carriers_lie": {"on or beside the defect": 6}, "sites_where_it_is_the_lowest_of_the_charges_tried_somewhere_in_the_gap": 4, "sites_by_unpaired_electrons": {"1": 6}, "sites_by_element_with_most_spin": {"N": 6}, "spin_on_the_added_N_where_the_state_has_unpaired_electrons": {"mean": 0.84, "standard_deviation": 0.03, "sites": 6}, "bonds_of_the_added_N": {"Al": {"mean_number": 1.5, "mean_length_angstrom": 1.87}, "Hf": {"mean_number": 1.5, "mean_length_angstrom": 2.15}}, "formation_energy_in_hse06_ev": {"mean": 5.47, "standard_deviation": 0.22, "sites": 6}, "formation_energy_in_r2scan_ev": {"mean": 5.4, "standard_deviation": 0.2, "sites": 6}}, {"charge": "−1", "sites_where_it_is_the_lowest_of_the_charges_tried_somewhere_in_the_gap": 6, "sites_by_unpaired_electrons": {"0": 6}, "bonds_of_the_added_N": {"Al": {"mean_number": 1.8, "mean_length_angstrom": 1.86}, "Hf": {"mean_number": 1.5, "mean_length_angstrom": 2.04}}, "formation_energy_in_hse06_ev": {"mean": 7.6, "standard_deviation": 0.34, "sites": 6}, "formation_energy_in_r2scan_ev": {"mean": 6.74, "standard_deviation": 0.34, "sites": 6}}], "film": {"cells": 6, "atoms_in_a_cell": {"Al": 28, "Hf": 14, "O": 70}, "atoms_of_all_its_cells_by_number_of_bonds_in_r2scan": {"Al": {"4": 67, "5": 84, "6": 17}, "Hf": {"5": 4, "6": 35, "7": 39, "8": 6}, "O": {"2": 12, "3": 315, "4": 93}}, "density_in_r2scan_rvv10_g_per_cm3": 5.79, "static_dielectric_constant_in_r2scan": 13.41, "electronic_dielectric_constant_in_r2scan": 3.41, "gap_in_hse06_ev": 5.73, "gap_in_r2scan_ev": 4.59, "cells_found_to_trap_one_hole_stably_with_nothing_added_in_hse06": "6 of 6", "level_of_that_hole_above_valence_edge_in_hse06_ev": {"mean": 0.83, "standard_deviation": 0.22, "sites": 6}, "cells_found_to_trap_one_electron_stably_with_nothing_added_in_hse06": "6 of 6", "level_of_that_electron_above_valence_edge_in_hse06_ev": {"mean": 5.22, "standard_deviation": 0.3, "sites": 6}}, "run_times": ["a batch of r²SCAN relaxations in our DFT code, 69 runs (112 atoms): 14 to 752 s each on 16 vCPUs (AMD EPYC).", "a batch of r²SCAN single points in our DFT code, 6 runs (112 atoms): 10 to 14 s each on 16 vCPUs (AMD EPYC).", "a batch of HSE06 relaxations in our DFT code, 32 runs (2 to 112 atoms): 13 to 803 s each on 16 vCPUs (AMD EPYC).", "a batch of HSE06 single points in our DFT code, 12 runs (112 atoms): 27 to 666 s each on 16 vCPUs (AMD EPYC)."]}